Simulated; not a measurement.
{"formula": "SrZnPF", "space_group": "P4/nmm", "property": "point defect", "of": {"defect": "P vacancy"}, "method": {"name": "HSE06 supercell at one k-point, with the atoms held where r²SCAN left them after a search in PBEsol, and corrected for its size", "program": "VASP 6.6.1, with our DFT code for the band gap and the permittivities, and pydefect 0.10.1 for the correction", "known_error": "Seven anion vacancies' levels were 0.5 eV from measured ones on average."}, "notes": ["Charges from +3 to +1 were calculated, in a supercell of 64 atoms whose images lie 11.4 Å apart. There, at one mean-value k-point, away from Γ, VASP relaxed six defect structures with PBEsol, and then, with r²SCAN, the best at each charge that the defect held. A relaxation stops, often at its first step in the second functional, once it is predicted to gain under 4 meV more in the first or 8 meV in the second, and that gain is counted. One that runs out of steps may have up to 50 meV left. The size correction (after Kumagai and Oba) uses a static permittivity of 12.1 to 16.5 by axis.", "The remaining notes are on the crystal's structure and ground state.", "The gap in r²SCAN is typically 20 to 30% too narrow, by our tests."], "caution": "Some of these results are doubtful; see the notes after them.", "values": {"host_band_gap_eV": 1.71, "stable_charges": null, "transition_levels": [{"charges": "+1/0", "above_valence_band_eV": null, "below_conduction_band_eV": null}]}, "structure": {"origin_choice": 2, "cell": {"a": 4.013, "c": 9.014}, "sites": [["Sr", "2c", 0.25, 0.25, 0.3412], ["Zn", "2a", 0.75, 0.25, 0], ["P", "2c", 0.25, 0.25, 0.8392], ["F", "2b", 0.75, 0.25, 0.5]], "relaxed_in": "r²SCAN", "starting_structure": "a measured one from the Crystallography Open Database"}, "ground_state": {"method": "r²SCAN", "program": "our DFT code", "energy_above_hull_meV_per_atom": 0, "magnetic_order": "none"}, "notes_on_the_results": {"notes": ["VASP then ran HSE06 on two of the defect's structures and on the perfect cell, with the atoms held. Those are the states that were stable in r²SCAN or might become so, and the hybrid hasn't tested any other charge. The valence-band top is the perfect cell's highest level, moved by r²SCAN's step from its k-point to the true top, and the gap of 1.7 eV is HSE06's by our DFT code.", "The study in r²SCAN has these doubts. A separate search, for the crystal's doping limits, found this defect lower, with a formation energy at the valence-band top of 3.25 eV at a charge of −1. So which charges are stable isn't settled, nor is any level or energy that this undercuts. The hybrid ran only on its structures, so a level beside a charge of +1, 0 and −1 isn't settled here either.", "As the Fermi level rises through the gap, the defect's charge seems to go from +1 to 0. (+1/0) is shallow: no supercell had that charge, and a hydrogen-like model with a calculated band mass of 0.27 free-electron masses binds it by roughly 0.016 eV. No negative state was found to be stable in the gap.", "Counting from the valence-band top, the study from r²SCAN's energies, in the same gap, has (+1/0) shallow, about 0.016 eV from the conduction-band bottom by a hydrogen-like model. Not all of that study's levels are settled.", "At a charge of +1, its 4 nearest Zn (at first 2.48 Å away) move about 0.1 Å inwards.", "No run was made at a charge of 0, so a deeper state there isn't ruled out. No run was made at a negative charge, since the search stops where PBEsol shows no level of the defect's own for more electrons, so such a state isn't ruled out."]}, "run_times": {"this_property": ["Our DFT code, r²SCAN single point (8 atoms, 64 k-points): 5 s on 4 vCPUs (AMD EPYC).", "Our DFT code, HSE06 single point (8 atoms, 147 k-points): 21 s on 16 vCPUs (AMD EPYC).", "Our DFT code, r²SCAN single point with band energies (8 atoms, 128 k-points, bands at 4 k-points): 7 s on 4 vCPUs (AMD EPYC).", "Our DFT code, r²SCAN DFPT Γ-point phonons, permittivity and Born charges with their ground state (8 atoms, 144 k-points, 1,152-point k-mesh for the density and further k-points of its own for the field's response): 47 s on 16 vCPUs (AMD EPYC).", "pydefect, finite-size charge corrections, 11 runs: 2 to 4 s each on 4 vCPUs, summing to 29 s.", "Its runs, timed or not, include those on the perfect crystal, and the semilocal search for the defect's structures."]}}